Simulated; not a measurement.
{"formula": "La5In2Sb", "space_group": "I4/mcm", "property": "magnetic ground state among collinear orders", "method": {"name": "r²SCAN", "program": "dft", "known_error": "On metals with no moment on V to Ni or in an f shell in our tests, it told rightly whether a magnet has a net moment or is an antiferromagnet in 4 of 7, gave moments to 7 of 18 that have no magnetic order, and made weak magnets' moments several times too large. Its competing phases and elements may have used any of our builds. Put on one zero, their energies agreed within 0.13 meV per atom in nine of ten, but about one magnetic run in fifty ended in another state."}, "notes": ["The moments are spins alone, and a site's is that within a sphere whose radius is about 0.4 of its atom's shortest bond.", "A label such as La1 counts that element's sites, in the structure's order.", "The values with spin–orbit coupling rest on a further run, with no atom moved and the spins started along c. All the others leave it out.", "The polarisation is averaged over about 0.1 eV."], "caution": "Some of these results are doubtful; see the notes after them.", "values": {"magnetic_order": "ferromagnetic", "kind_of_order_is_decided_in_this_method": true, "net_moment_μB_per_formula_unit": 0.44, "magnetisation_T": 0.019, "site_moments_μB": {"La1": -0.11, "La2": 0.07}, "spin_polarisation_at_fermi_level_percent": 11, "with_spin_orbit": {"sizes_of_spin_moments_μB": {"La": {"from": 0.04, "to": 0.16}}, "net_spin_moment_μB_per_formula_unit": 0.12}, "without_it_on_the_same_k_points": {"sizes_of_spin_moments_μB": {"La": {"from": 0.04, "to": 0.16}}, "net_spin_moment_μB_per_formula_unit": 0.12}, "list_of_orders": [{"order": "parallel spins", "energy_meV_per_magnetic_atom": 0}, {"order": "no moments", "energy_meV_per_magnetic_atom": 10.4}]}, "structure": {"cell": {"a": 8.827, "c": 13.465}, "sites": [["La", "4c", 0, 0, 0], ["La", "16l", 0.1678, 0.6678, 0.1539], ["In", "8h", 0.3722, 0.8722, 0], ["Sb", "4a", 0, 0, 0.25]], "relaxed_in": "r²SCAN", "starting_structure": "a calculated one from the Alexandria database"}, "ground_state": {"method": "r²SCAN", "program": "dft", "energy_above_hull_meV_per_atom": 27}, "notes_on_the_results": {"notes": ["By their coarse meshes of k-points, the list's energies can be several meV off.", "DFT often gives a metal weak moments that the real one lacks, so this one's may not be real.", "This is the lowest state found from eight collinear starts. The list's distances and energies, per La, are from rougher runs with fewer k-points, on the structure relaxed from parallel spins. With the two compared states relaxed and with the full k-points, the best other state lies 9.5 meV per La higher.", "Its states at the Fermi level have no value with spin–orbit coupling, since the ground state and the further runs with it and without it don't all have the same net moment, which may or may not be the coupling's doing."]}}